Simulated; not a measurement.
{"formula": "Ba3Pd", "space_group": "Imm2", "property": "Bader charges", "method": {"name": "r²SCAN+rVV10, with Bader's analysis of the density", "program": "our DFT code", "known_error": "In our tests on over 100 crystals, our DFT code's and VASP's mean charges of an element differed by 0.01 e in the median, and by about 0.3 e at most, in perchlorates, where our DFT code's match a calculation with all the electrons."}, "notes": ["Sites are numbered by element in the order of the structure's list, and are given only where an element's atoms differ by 0.05 e or more.", "A Bader charge is not an oxidation state: in a salt it's usually smaller, and in an alloy it also counts how the atoms share the space.", "Our own script averages the atoms' charges, and gives any maximum of the density on a bond between two like atoms of a non-metal or metalloid to those atoms.", "Electrons between the atoms, as in an electride, count as an atom's unless the density has a maximum there."], "caution": "The crystal's structure or ground state is in some doubt; see the notes after the results.", "structure": {"cell": {"a": 4.174, "b": 12.181, "c": 7.47}, "sites": [["Ba", "2a", 0, 0, 0], ["Ba", "4d", 0, 0.169, 0.4877], ["Pd", "2b", 0, 0.5, 0.8155]], "relaxed_in": "r²SCAN+rVV10", "starting_structure": "a calculated one from the Alexandria database"}, "values": {"mean_charges_e": {"Ba": 0.61, "Pd": -1.83}, "charges_of_unlike_sites_e": {"Ba1": 0.65, "Ba2": 0.59}, "mean_basin_volumes_Å3": {"Ba": 47.8, "Pd": 46.5}}, "ground_state": {"method": "r²SCAN+rVV10", "program": "our DFT code", "energy_above_hull_meV_per_atom": 81, "magnetic_order": "none"}, "notes_on_the_results": {"notes": ["The remaining notes are on the crystal's structure and ground state.", "Another structure of this formula, one built by analogy with a form of Ca₃Pd, in space group Pnma, lies 53 meV per atom below the crystal."]}, "run_times": {"this_property": ["Our DFT code, r²SCAN+rVV10 single point with Bader charges (4 atoms, 1,152 k-points): 18 s on 16 vCPUs (Intel Xeon)."]}}